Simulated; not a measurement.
{"formula": "VRuRh", "space_group": "P3m1", "property": "relaxed structure and formation energy", "method": {"name": "r²SCAN", "program": "dft", "known_error": "On alloys and other crystals with few anions or none in our tests, it missed measured formation enthalpies by 0.05 eV per atom and volumes by 1.5% on average. Its competing phases and elements may have used any of our builds. Put on one zero, their energies agreed within 0.13 meV per atom in nine of ten, but about one magnetic run in fifty ended in another state."}, "notes": ["A learned potential took the relaxation's first steps, and DFT finished it. No distortion of lower symmetry was looked for, except any that an order of spins or orbitals brings, so the crystal may be unstable against one.", "The hull is built from a list of measured and predicted phases of these elements, in the same method. Most of those were relaxed by a learned potential and then loosely by DFT, which in a few left the potential's cell as it was.", "In our tests the cohesive energies of 22 transition metals missed by 0.4 eV per atom on average, and a compound carries its elements' errors in proportion.", "The states at the Fermi level are averaged over about 0.1 eV.", "A label such as V1 counts that element's sites, in the structure's order.", "The formation energy is relative to bcc V, hcp Ru and fcc Rh.", "Our list of phases has no other structure of this formula, so none was compared."], "caution": "Some of these results are doubtful; see the notes after them.", "values": {"formation_energy_eV_per_atom": -0.309, "energy_above_hull_meV_per_atom": 45, "cohesive_energy_eV_per_atom": 5.78, "band_gap_eV": 0.0, "states_at_fermi_level_per_eV_per_atom": 0.58, "unenhanced_sommerfeld_coefficient_mJ_per_K2_per_mol_of_atoms": 1.36, "density_g_per_cm3": 10.48, "volume_Å3_per_atom": 13.47, "magnetic_order": "ferromagnetic", "kind_of_order_is_decided_in_this_method": false, "net_moment_μB_per_formula_unit": 0.07, "dimensions_of_bonding": 3, "is_polar": true, "nearest_neighbours_Å": {"V–Rh": 2.43, "V–Ru": 2.43, "Ru–Rh": 2.63}, "neighbours": {"V1": "6 Rh (3 at 2.43 and 3 at 2.82 Å) and 5 Ru (1 at 2.57, 1 at 2.70 and 3 at 2.71 Å)", "V2": "6 Ru (3 at 2.43 and 3 at 2.74 Å) and 5 Rh (1 at 2.63, 1 at 2.64 and 3 at 2.80 Å)", "Ru1": "5 V (3 at 2.43, 1 at 2.57 and 1 at 2.70 Å), 3 Rh at 2.74 Å and 3 Ru at 2.79 Å", "Ru2": "5 Rh (1 at 2.63, 1 at 2.65 and 3 at 2.79 Å), 6 V (3 at 2.71 and 3 at 2.74 Å) and 3 Ru at 2.79 Å", "Rh1": "5 V (3 at 2.43, 1 at 2.63 and 1 at 2.64 Å), 3 Rh at 2.73 Å and 3 Ru at 2.79 Å", "Rh2": "5 Ru (1 at 2.63, 1 at 2.65 and 3 at 2.74 Å), 3 Rh at 2.73 Å and 6 V (3 at 2.80 and 3 at 2.82 Å)"}, "shortest_distances_of_other_pairs_Å": {"V–V": 3.46}, "lowest_mixture_of_other_formulas": [{"formula": "V3Ru5", "space_group": "Pbam", "share_of_atoms": 0.5, "formation_energy_eV_per_atom": -0.29, "structure_is_by_analogy": true}, {"formula": "VRh3", "space_group": "P6_3/mmc", "share_of_atoms": 0.444, "formation_energy_eV_per_atom": -0.424, "structure_is_from": "the Materials Project"}, {"formula": "V5Ru3", "space_group": "Cmmm", "share_of_atoms": 0.056, "formation_energy_eV_per_atom": -0.367, "structure_is_from": "Alexandria"}], "energy_above_that_mixture_meV_per_atom": 45}, "structure": {"cell": {"a": 4.205, "c": 5.276}, "sites": [["V", "1a", 0, 0, 0], ["V", "1b", "1/3", "2/3", 0.4672], ["Ru", "1a", 0, 0, 0.4877], ["Ru", "1c", "2/3", "1/3", 0.2285], ["Rh", "1b", "1/3", "2/3", 0.9681], ["Rh", "1c", "2/3", "1/3", 0.7299]], "relaxed_in": "r²SCAN", "before_relaxation": {"source": "a calculated one from the Alexandria database", "space_group": "P3m1", "cell": {"a": 4.237, "c": 5.342}, "sites": [["V", "1a", 0, 0, 0], ["V", "1b", "1/3", "2/3", 0.4664], ["Ru", "1a", 0, 0, 0.4874], ["Ru", "1c", "2/3", "1/3", 0.2297], ["Rh", "1b", "1/3", "2/3", 0.9683], ["Rh", "1c", "2/3", "1/3", 0.7293]]}}, "notes_on_the_results": {"notes": ["The VRh₃ in the mixture lies 9 meV per atom below a measured form, which is in space group Pm-3m (COD 1523066).", "The magnetic order is undecided, since the lowest states are too close to rank with confidence. DFT often gives a metal weak moments that the real one lacks, so this one's may not be real."]}, "run_times": {"relaxation_and_ground_state": ["The learned potential PET-OMat, first guess at the structure, which DFT may not use (6 atoms): 9 s on 4 vCPUs (Intel Xeon).", "r²SCAN single point, 11 runs: from 8 s (6 atoms, 525 k-points, light settings) to 79 s (6 atoms, 1,152 k-points, spin-polarised) on 4 vCPUs (Intel Xeon), summing to 4.8 min.", "r²SCAN single point, 2 runs (12 atoms, 288 k-points, spin-polarised, light settings): 16 to 17 s each on 16 vCPUs (AMD EPYC).", "r²SCAN relaxation (6 atoms, 525 k-points, spin-polarised, 6 steps): 18 s on 16 vCPUs (Intel Xeon).", "r²SCAN single point with band energies (6 atoms, 1,152 k-points, bands at 330 k-points, spin-polarised): 15 s on 16 vCPUs (AMD EPYC).", "Together these used 38 vCPU-minutes."]}}